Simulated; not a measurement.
{"formula": "N3S4O2F", "space_group": "P2_1/c", "property": "relaxed structure and formation energy", "method": {"name": "r²SCAN+rVV10", "program": "dft", "known_error": "On crystals of molecules or chains in our tests, it missed measured formation enthalpies by 0.07 eV per atom and volumes by 3% on average. Its competing phases and elements may have used any of our builds. Put on one zero, their energies agreed within 0.13 meV per atom in nine of ten, but about one magnetic run in fifty ended in another state."}, "notes": ["The hull is built from a list of measured and predicted phases of these elements, in the same method. Most of those were relaxed by a learned potential and then loosely by DFT, which in a few left the potential's cell as it was.", "The cohesive energy is relative to free atoms, and not to free molecules.", "A label such as N1 counts that element's sites, in the structure's order.", "Our list of phases has no other structure of this formula, so none was compared.", "In a crystal of molecules, the gap in r²SCAN+rVV10 was typically 35 to 45% narrower than by G₀W₀ in our tests."], "values": {"formation_energy_eV_per_atom": -0.283, "energy_above_hull_meV_per_atom": 308, "cohesive_energy_eV_per_atom": 3.61, "band_gap_eV": 2.19, "gap_is_direct": false, "least_direct_gap_eV": 2.21, "density_g_per_cm3": 2.35, "volume_Å3_per_atom": 15.66, "magnetic_order": "none", "dimensions_of_bonding": 0, "is_polar": false, "nearest_neighbours_Å": {"S–O": 1.42, "N–S": 1.56, "S–F": 1.58}, "neighbours": {"N1, N2 and N3": "2 S at 1.56 to 1.63 Å (120 to 125° apart)", "S1": "1 N at 1.61 Å and 1 S at 2.25 Å (N–S–S 97°)", "S2": "2 N at 1.60 and 1.63 Å (113° apart) and 1 S at 2.25 Å", "S3": "2 N at 1.56 and 1.59 Å (108° apart)", "S4": "2 O at 1.42 and 1.43 Å (121° apart), 1 F at 1.58 Å and 1 N at 1.60 Å", "O1 and O2": "1 S at 1.42 to 1.43 Å", "F": "1 S at 1.58 Å"}, "lowest_mixture_of_other_formulas": [{"formula": "N2", "space_group": "P4_2/mnm", "share_of_atoms": 0.3, "formation_energy_eV_per_atom": -0.047, "structure_is_from": "the Materials Project"}, {"formula": "S", "share_of_atoms": 0.3}, {"formula": "SO2F2", "space_group": "P4_12_12", "share_of_atoms": 0.25, "formation_energy_eV_per_atom": -1.669, "structure_is_from": "the Materials Project"}, {"formula": "SO2", "space_group": "Aea2", "share_of_atoms": 0.15, "formation_energy_eV_per_atom": -1.067, "structure_is_from": "the Materials Project"}], "energy_above_that_mixture_meV_per_atom": 308}, "structure": {"cell": {"a": 7.832, "b": 5.245, "c": 16.455, "beta": 112.09}, "sites": [["N", "4e", 0.1134, 0.1683, 0.2234], ["N", "4e", 0.2234, 0.0019, 0.541], ["N", "4e", 0.294, 0.5635, 0.2134], ["S", "4e", 0.0323, 0.729, 0.8692], ["S", "4e", 0.1443, 0.5879, 0.1131], ["S", "4e", 0.2963, 0.182, 0.7707], ["S", "4e", 0.3447, 0.2486, 0.0483], ["O", "4e", 0.3181, 0.1614, 0.9625], ["O", "4e", 0.3432, 0.0722, 0.1146], ["F", "4e", 0.4542, 0.6358, 0.914]], "relaxed_in": "r²SCAN+rVV10", "before_relaxation": {"source": "a measured one from the Crystallography Open Database", "space_group": "P2_1/c", "cell": {"a": 7.941, "b": 5.45, "c": 16.578, "beta": 112.54}, "sites": [["N", "4e", 0.1126, 0.1493, 0.2201], ["N", "4e", 0.2222, 0.0171, 0.5421], ["N", "4e", 0.2984, 0.5294, 0.2146], ["S", "4e", 0.0318, 0.7315, 0.8705], ["S", "4e", 0.1454, 0.561, 0.1148], ["S", "4e", 0.2955, 0.2092, 0.7679], ["S", "4e", 0.3365, 0.2412, 0.0464], ["O", "4e", 0.3128, 0.1729, 0.9602], ["O", "4e", 0.3264, 0.0607, 0.1059], ["F", "4e", 0.4652, 0.6577, 0.9119]]}}, "measured": ["Measured at an unlisted temperature: a = 7.941 Å, b = 5.450 Å, c = 16.578 Å and β = 112.54° (Krebs et al., Chemische Berichte 113, 226, 1980; COD 1527683). The relaxed volume is 5.5% smaller. In the measured cell, the relaxed fractional coordinates put every atom within 0.19 Å of its measured place."], "notes_on_the_results": {"notes": ["DFT reaches this structure both by itself and after a learned potential has taken the relaxation's first steps. No distortion of lower symmetry was looked for, except any that an order of spins or orbitals brings, so the crystal may be unstable against one.", "Its volume ends 5% smaller than in the measured structure from which it began. The calculation leaves out thermal and zero-point expansion.", "Through its 1 N, S1 shares a corner with 1 S (S–N–S 120°). Through their 2 N, S2 and S3 each share corners with 2 S (S–N–S 120 to 125°). Through its 1 N, 2 O and 1 F, S4 shares a corner with 1 S (S–N–S 125°).", "The strongest bonds, judged by their lengths, form separate N₃S₄O₂F groups, and the shortest contact between those is N–S at 2.92 Å.", "The formation energy is relative to N₂ molecules, orthorhombic S₈, O₂ molecules and F₂ molecules.", "The relaxed crystal is itself among the listed phases, one from the Materials Project, and the Materials Project or the COD lists a sample in its space group.", "No moments survive from a start with parallel spins.", "The band gap is indirect, from the zone-boundary point k = (0.5, 0.5, −0.5) to a point near k = (0, 0.47, 0). The least direct gap lies at a point near k = (0, 0.43, 0). Here k is in the reciprocal axes of the conventional cell."]}, "run_times": {"relaxation_and_ground_state": ["The learned potential PET-MAD, first guess at the structure, which DFT may not use (40 atoms): 22 s on 4 vCPUs (AMD EPYC).", "r²SCAN+rVV10 single point, 2 runs (40 atoms, 18 k-points, spin-polarised): 9 to 42 s each on 16 vCPUs.", "r²SCAN+rVV10 relaxation, 2 runs (40 atoms): 38 s (12 k-points, 10 steps) and 1.9 min (18 k-points, 15 steps) on 4 vCPUs.", "r²SCAN+rVV10 relaxation (40 atoms, 72 k-points, 2 steps): 3 s on one H100 GPU.", "r²SCAN+rVV10 single point with band energies (40 atoms, 18 k-points, bands at 45 k-points): 3 s on one H100 GPU.", "r²SCAN+rVV10 single point with band energies (40 atoms, 18 k-points, bands at 41 k-points): 2.5 min on 4 vCPUs (AMD EPYC 7R43).", "r²SCAN+rVV10 single point with band energies (40 atoms, 18 k-points, bands at 33 k-points): 28 s on 16 vCPUs (AMD EPYC).", "Together these used 43 vCPU-minutes and 7 s of an H100."]}}